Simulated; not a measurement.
{"formula": "FeC6N6H4", "space_group": "P2_1/c", "property": "band gap", "method": {"name": "HSE06, without phonons or spin–orbit coupling, but for the values that name the coupling", "program": "dft", "known_error": "In our tests on crystals of molecules or rare-gas atoms, HSE06's gap was 2 to 4.6 eV narrower than our G₀W₀'s and 3.8 narrower than one measured band gap, though 0.3 above one edge of absorption."}, "notes": ["If this gap lies between the filled and the empty d levels of Fe, HSE06 may overstate it, since in pyrite it sets such levels over 1 eV farther apart than GW does (Zhang and Jiang, 2021, Front. Chem. 9, 747972).", "HSE06's band edges were sought on its k-mesh, at points where the ground state's bands lie at or near their edges, and where its own levels pointed to a narrower gap. So a place that symmetry doesn't fix is usually taken from those bands, and is only rough.", "Coordinates of k are in the reciprocal axes of the conventional cell."], "values": {"band_gap_eV": 6.16, "gap_type": "indirect, but nearly direct", "valence_top_at": "near k = (0.21, 0, 0.43)", "conduction_bottom_at": "Γ", "least_direct_gap_eV": 6.17, "least_direct_gap_at": "Γ", "band_gap_with_spin_orbit_eV": 6.14}, "structure": {"cell": {"a": 6.114, "b": 10.764, "c": 6.944, "beta": 104.78}, "sites": [["Fe", "2a", 0, 0, 0], ["C", "4e", 0.1419, 0.051, 0.8071], ["C", "4e", 0.1708, 0.645, 0.5338], ["C", "4e", 0.2266, 0.0741, 0.2026], ["N", "4e", 0.2291, 0.0809, 0.6848], ["N", "4e", 0.2811, 0.7339, 0.5558], ["N", "4e", 0.3642, 0.1165, 0.3345], ["H", "4e", 0.2908, 0.098, 0.5621], ["H", "4e", 0.4157, 0.7009, 0.094]], "relaxed_in": "r²SCAN+rVV10", "starting_structure": "a measured one from the Crystallography Open Database"}, "ground_state": {"method": "r²SCAN+rVV10", "program": "dft", "energy_above_hull_meV_per_atom": 376, "band_gap_eV": 4.84, "magnetic_order": "none"}, "notes_on_the_results": {"notes": ["The gap with spin–orbit coupling is HSE06's, less the 0.02 eV that the coupling takes from the gap in r²SCAN on this structure.", "The remaining notes are on the crystal's structure and ground state.", "Its volume ends 5% smaller than in the measured structure from which it began. The calculation leaves out thermal and zero-point expansion."]}, "run_times": {"this_property": ["HSE06 single point with band energies (34 atoms, 12 k-points, bands at 10 k-points): 21 s on 16 vCPUs (AMD EPYC).", "r²SCAN single point (34 atoms, 24 k-points): 12 s on 4 vCPUs (AMD EPYC).", "r²SCAN single point (34 atoms, 90 k-points): 9 s on 16 vCPUs (AMD EPYC).", "r²SCAN single point with band energies, 2 runs (34 atoms, 24 k-points): 9 s (bands at 27 k-points) and 13 s (bands at 81 k-points) on 16 vCPUs (AMD EPYC).", "r²SCAN+SOC single point with band energies (34 atoms, 24 k-points, with a search for the band edges over many further k-points): 22 s on 16 vCPUs (AMD EPYC).", "Together these used 21 vCPU-minutes.", "Of these, the runs added for a study of the band edges with spin–orbit coupling (methods run: r²SCAN, r²SCAN+SOC) used 15 vCPU-minutes.", "A calculation may also rest on runs that weren't added for it."]}}